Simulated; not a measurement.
{"formula": "Fr2AgSbBr6", "space_group": "Fm-3m", "property": "spin–orbit splittings at the band edges", "method": {"name": "r²SCAN with spin–orbit coupling", "program": "dft", "known_error": "In our tests on 11 semiconductors with no atom heavier than tellurium, r²SCAN's split-off energies were typically 5% under the measured ones (in Carrier and Wei, arXiv:cond-mat/0403409), while its gaps are usually too narrow, and its spin splittings have had only one test against measurement (Sakano et al., arXiv:1205.3005)."}, "notes": ["The bands, and so the gap, were made self-consistent with spin–orbit coupling, with no atom moved.", "The crystal has an inversion, which with time reversal keeps every level twofold, so no band's spins are split.", "The remaining notes are on the crystal's structure and ground state.", "Nearly all the compounds of Fr from which the hull is built are copies of like elements' compounds, so a missing competing phase is likelier than usual.", "r²SCAN+rVV10 puts Cu's and Ag's filled d levels too high, so such a compound's gap is typically 1 to 2 eV too narrow, and can close."], "values": {"r²SCAN_gap_without_the_coupling_eV": 1.07, "r²SCAN_gap_with_the_coupling_eV": 1.04, "valence_top_at": "X", "conduction_bottom_at": "L", "valence_spin_splitting_meV": 0, "valence_spin_splitting_coefficient_α_eV_Å": 0, "conduction_spin_splitting_meV": 0, "conduction_spin_splitting_coefficient_α_eV_Å": 0}, "structure": {"cell": {"a": 11.17}, "sites": [["Fr", "8c", 0.25, 0.25, 0.25], ["Ag", "4a", 0, 0, 0], ["Sb", "4b", 0.5, 0.5, 0.5], ["Br", "24e", 0.2498, 0, 0]], "relaxed_in": "r²SCAN+rVV10", "starting_structure": "a guess, made by putting other elements into another crystal's structure, with its cell estimated from like compounds, by learned potentials and a fit to DFT's volumes"}, "ground_state": {"method": "r²SCAN+rVV10", "program": "dft", "energy_above_hull_meV_per_atom": 0, "magnetic_order": "none"}, "notes_on_the_results": {"notes": ["Without the coupling, neither edge is a threefold level that lies clear of the other bands, so no split-off energy is given."]}, "run_times": {"this_property": ["r²SCAN single point, 2 runs (10 atoms): 10 s (3×3×3 k-mesh) and 14 s (5×5×5 k-mesh) on 4 vCPUs (Intel Xeon).", "r²SCAN single point with band energies, 3 runs (10 atoms, 3×3×3 k-mesh): from 14 s (bands at 15 k-points) to 24 s (bands at 22 k-points) on 4 vCPUs (Intel Xeon), summing to 57 s.", "r²SCAN+SOC single point with band energies (10 atoms, 3×3×3 k-mesh, with a search for the band edges over many further k-points): 86 s on 16 vCPUs (Intel Xeon).", "Together these used 28 vCPU-minutes."]}}